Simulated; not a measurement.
{"formula": "Ca2ZnRhO5", "space_group": "Cmc2_1", "property": "band gap", "method": {"name": "HSE06, without phonons or spin–orbit coupling", "program": "dft", "known_error": "In our one test on a magnet of a 4d or 5d metal HSE06's gap was about 2 eV wider than the measured one, and in 44 magnetic insulators of 3d metals it missed by 0.7 eV on average."}, "notes": ["The least direct gap is taken within one spin.", "HSE06's band edges were sought on its k-mesh, at points where the ground state's bands lie at or near their edges, and where its own levels pointed to a narrower gap. So a place that symmetry doesn't fix is usually taken from those bands, and is only rough.", "An atomic sphere holds only a third to three quarters of a 4d or 5d ion's spin.", "Coordinates of k are in the reciprocal axes of the conventional cell.", "The remaining notes are on the crystal's structure and ground state.", "Without a U, r²SCAN can turn an insulating oxide or halide with moments into a metal.", "r²SCAN can give a metal moments that are too large, or that the real one lacks, and can choose the wrong order."], "caution": "Some of these results are doubtful; see the notes after them.", "structure": {"cell": {"a": 3.194, "b": 13.784, "c": 9.401}, "sites": [["Ca", "4a", 0, 0.1175, 0], ["Ca", "4a", 0, 0.1236, 0.4198], ["Zn", "4a", 0, 0.4846, 0.2296], ["Rh", "4a", 0, 0.221, 0.7002], ["O", "4a", 0, 0.0785, 0.6716], ["O", "4a", 0, 0.2791, 0.0651], ["O", "4a", 0, 0.2873, 0.3323], ["O", "4a", 0, 0.369, 0.7024], ["O", "4a", 0, 0.4974, 0.4354]], "relaxed_in": "r²SCAN", "starting_structure": "a calculated one from the Alexandria database"}, "values": {"band_gap_eV": 1.26, "gap_type": "indirect", "valence_top_at": "zone-boundary point k = (0, 1, 0)", "conduction_bottom_at": "near k = (0.25, 0.83, 0)", "least_direct_gap_eV": 1.33, "least_direct_gap_at": "near k = (0.25, 0.83, 0)", "sizes_of_the_largest_moments_within_atomic_spheres_μB": {"Rh": 0.56}}, "ground_state": {"method": "r²SCAN", "program": "dft", "energy_above_hull_meV_per_atom": 47, "band_gap_eV": 0.0, "magnetic_order": "ferromagnetic", "kind_of_order_is_decided_in_this_method": false}, "notes_on_the_results": {"notes": ["Both edges belong to the minority spin.", "HSE06's state is the lower of two that were found with the d or f orbitals filled differently, by 14 meV per atom.", "HSE06 can hold up moments and open a false gap in a compound of a 4d or 5d metal that is really a metal, as many ruthenates and molybdates are.", "The structure was relaxed as a metal's, since r²SCAN leaves it no gap.", "The remaining notes are on the crystal's structure and ground state.", "The magnetic order is undecided, since the lowest states are too close to rank with confidence.", "The ground state leaves out spin–orbit coupling, which is strong on Rh, and can change or remove the moments, and with them the order and any gap."]}, "run_times": {"this_property": ["HSE06 single point with band energies (18 atoms, 80 k-points, bands at 4 k-points, spin-polarised): 7.8 min on 16 vCPUs (AMD EPYC).", "PBEsol+U single point, 3 runs (18 atoms, 20 k-points, spin-polarised): 17 to 76 s each on 4 vCPUs (AMD EPYC), summing to 2.0 min.", "PBEsol+U search for the lowest filling of the orbitals (18 atoms, 20 k-points, spin-polarised, light settings): 2.6 min on 4 vCPUs (AMD EPYC).", "PBEsol+U single point, 3 runs (18 atoms, 20 k-points, spin-polarised): 14 to 20 s each on 4 vCPUs (AMD EPYC), summing to 48 s.", "HSE06 single point with band energies, 2 runs (18 atoms, 80 k-points, spin-polarised): 2.1 min (bands at 4 k-points) and 2.8 min (bands at 14 k-points) on 16 vCPUs (AMD EPYC).", "Together these used 3.7 vCPU-hours."]}}